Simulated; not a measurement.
{"formula": "Cd4Te3Se", "space_group": "R3m", "property": "second-order optical susceptibility", "method": {"name": "r²SCAN perturbation theory to third order, for the electrons at low frequency with the ions held, on the structure from r²SCAN+rVV10", "program": "The DFT code, with our own scripts for the figures over directions", "known_error": "In our tests on CdTe, ZnGeP₂, GaAs and ZnO, whose gaps in r²SCAN are under 1.5 eV, the largest entries were 1.2, 1.2, 1.35 and 3.2 times those measured with infrared light (ZnO's by Zu et al., arXiv:2304.14532), and a smaller entry was far rougher."}, "notes": ["The response has local fields but no excitons, and keeps r²SCAN's own gap, which is about 0.8 eV on its k-mesh, though a mesh can miss the band edges.", "d is half of χ⁽²⁾, in Voigt's notation with x along a and z along c. Symmetry, and Kleinman's at low frequency, gives the entries that aren't listed, and all change sign in the inverted crystal.", "A powder's d is Kurtz and Perry's root mean square over orientations, which ignores phase matching. The largest d is a size, without its sign.", "The values leave out spin–orbit coupling.", "The remaining notes are on the crystal's structure and ground state.", "Without spin–orbit coupling, a narrow gap in r²SCAN+rVV10 of a compound of Sb, Te, Hg or Tl can be too wide as well as too narrow.", "With spin–orbit coupling a gap in r²SCAN+rVV10 is usually too narrow, so it needn't be nearer the real one than the gap without."], "values": {"powder_d_pm_per_V": 49.2, "largest_d_with_pump_and_harmonic_polarised_alike_pm_per_V": 83.2, "light_polarised_for_that_d": "along c", "d_pm_per_V": {"d33": -83.2, "d22": -46.6, "d31": 26.8}, "refractive_indices_for_light_polarised": {"across c": 2.713, "along c": 2.722}, "miller_ratio_pm_per_V": 0.19}, "structure": {"cell": {"a": 4.536, "c": 44.43}, "sites": [["Cd", "3a", 0, 0, 0], ["Cd", "3a", 0, 0, 0.2473], ["Cd", "3a", 0, 0, 0.4948], ["Cd", "3a", 0, 0, 0.7424], ["Te", "3a", 0, 0, 0.184], ["Te", "3a", 0, 0, 0.4315], ["Te", "3a", 0, 0, 0.9364], ["Se", "3a", 0, 0, 0.6829]], "relaxed_in": "r²SCAN+rVV10", "starting_structure": "a calculated one from the Alexandria database"}, "ground_state": {"method": "r²SCAN+rVV10", "program": "dft", "energy_above_hull_meV_per_atom": 14, "magnetic_order": "none"}, "notes_on_the_results": {"notes": ["Miller's ratio is the powder's d over the cube of the mean linear susceptibility. The run bounds its own numerical error at 0.01 pm/V in an entry of d.", "The remaining notes are on the crystal's structure and ground state.", "Another structure of this formula, one from the Materials Project in space group Pmm2, lies 6 meV per atom below the crystal."]}, "run_times": {"this_property": ["r²SCAN DFPT Raman tensors and χ⁽²⁾ with their ground state (8 atoms, 5×5×5 k-mesh, 12×12×12 k-mesh for the density and further k-points of its own for the field's response): 17 min on 16 vCPUs (AMD EPYC)."]}}